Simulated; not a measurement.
{"formula": "CaUF6", "space_group": "Fm-3m", "property": "electric field gradients and quadrupole couplings", "method": {"name": "r²SCAN+U (U = 1 eV on uranium)", "program": "dft", "known_error": "In our tests on 74 crystals, none a known magnet or with a U, 83 quadrupole couplings lay typically 10% from the measured ones, but small ones can be far off, and in four salts with nearly degenerate d orbitals Fe's Mössbauer splittings were mostly 1.6 to 3 times too large."}, "notes": ["The gradients are for atoms at rest. Vzz is the tensor's principal value of largest size. A coupling is the size of eQVzz/h, for the isotope's tabulated quadrupole moment Q (Stone, IAEA, INDC(NDS)-0833, 2021).", "Spin–orbit coupling is left out, which can move the gradients at and beside U. In our tests it moved some heavy elements' by next to nothing, and Bi's in Bi₂Se₃ by over half.", "The gradients are those of the magnetic state, whose order, uneven filling of the orbitals or slight distortion can give a site a gradient or an asymmetry that the structure's symmetry forbids. Where it makes a site's atoms differ, the largest is given. An NQR line leaves out the hyperfine field of that order, which would split it.", "The remaining notes are on the crystal's structure and ground state.", "The ground state's moments on uranium are the spins alone, without the orbital moments that spin–orbit coupling brings. The real moments on uranium, and their order, may be quite different, or they may vanish.", "In our tests on UO₂, CeO₂ and CeF₃, the gap in r²SCAN+U was about 1 to 3 eV too narrow (against the measured gaps in Chen and Kaltsoyannis, J. Phys. Chem. C 126, 11426, 2022; Lukens et al., Chemical Science, 2023; and Itoh et al., Journal of Luminescence, 2009).", "With spin–orbit coupling a gap in r²SCAN+U is usually too narrow, so it needn't be nearer the real one than the gap without.", "r²SCAN+U can choose the wrong magnetic order, or give one to a crystal that really has none."], "caution": "The crystal's structure or ground state is in some doubt; see the notes after the results.", "values": {"sites": {"Ca": {"Vzz_1e21_V_per_m2": -0.128, "asymmetry": 0.0, "isotope": "43Ca", "quadrupole_coupling_size_MHz": 0.126, "highest_NQR_line_MHz": 0.027}, "U": {"Vzz_1e21_V_per_m2": null}, "F": {"Vzz_1e21_V_per_m2": 3.65, "asymmetry": 0.12, "Vzz_axis": "along ⟨100⟩ (along its bonds to Ca and U)"}}}, "structure": {"cell": {"a": 8.884}, "sites": [["Ca", "4a", 0, 0, 0], ["U", "4b", 0.5, 0.5, 0.5], ["F", "24e", 0.2536, 0, 0]], "relaxed_in": "r²SCAN+U (U = 1 eV on uranium)", "starting_structure": "a calculated one from the Alexandria database"}, "ground_state": {"method": "r²SCAN+U", "program": "dft", "energy_above_hull_meV_per_atom": 103, "magnetic_order": "ferromagnetic", "kind_of_order_is_decided_in_this_method": false}, "notes_on_the_results": {"notes": ["In 10²¹ V/m², Vzz comes out as +0.63 (asymmetry 0.00) at U. That isn't given as a value, since the f shell may be partly filled, and this calculation can't be relied on for which of its orbitals are filled.", "Among the atoms of F, Vzz lies along 3 different directions.", "By Löwdin's projections, F's p orbital along the axis of Vzz holds 1.81 electrons, and the two across it 1.88 each on average. These counts move charge from anions to cations, so they compare only between sites with like neighbours, and to about 0.03 electron. In our tests an imbalance of under 0.2 electron followed the gradient poorly.", "The remaining notes are on the crystal's structure and ground state.", "The crystal lies 103 meV per atom above another structure of this formula, one from our own calculations in space group Pmn2_1.", "The magnetic order is undecided, since the lowest states are too close to rank with confidence.", "An order of the f orbitals strains the crystal by up to 1.9% and shifts atoms by up to 0.02 Å, which is averaged out in the structure that is given.", "The electrons with a U may settle in several states, and this is the lowest that a search found in this cell. An order of f orbitals can distort a crystal far more here than it really does."]}, "run_times": {"this_property": ["r²SCAN+U single point with electric field gradients (8 atoms, 6×6×6 k-mesh, spin-polarised): 30 s on 4 vCPUs (Intel Xeon).", "r²SCAN+U single point (8 atoms, 6×6×6 k-mesh, spin-polarised): 33 s on 4 vCPUs (Intel Xeon).", "Together these used 4.2 vCPU-minutes."]}}